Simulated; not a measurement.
{"formula": "Ho3AlC", "space_group": "Pm-3m", "property": "phonon-limited electrical resistivity", "method": {"name": "An attempt at harmonic phonons and their coupling to the electrons by linear response in r²SCAN, without spin–orbit coupling, and then at the Boltzmann equation, whose result our own script scales to the converged plasma energy", "program": "our DFT code"}, "notes": ["Our DFT code relaxed the crystal again in r²SCAN, where its volume is the same. Linear response gave its harmonic phonons and their coupling to the electrons, on a mesh that stands for a supercell 15 Å wide. The electrons' smearing of 0.4 eV, with which the phonons were calculated, can hide a weak charge-density wave. For the sums over the Fermi surface, the phonons and their coupling were interpolated onto a much denser mesh.", "The 4f moments of Ho, which would scatter the carriers too, are left out.", "The remaining notes are on the crystal's structure and ground state.", "Ho is calculated as trivalent, with its 4f electrons held in the core, so their moment and levels are left out. Its PAW file is pslibrary's, regenerated with an added f projector that was set by agreement with VASP."], "caution": "Some of these results are doubtful; see the notes after them.", "values": {"resistivity_300K_microohm_cm": null}, "structure": {"cell": {"a": 4.839}, "sites": [["Ho", "3c", 0, 0.5, 0.5], ["Al", "1a", 0, 0, 0], ["C", "1b", 0.5, 0.5, 0.5]], "relaxed_in": "r²SCAN", "starting_structure": "a calculated one from the Materials Project"}, "ground_state": {"method": "r²SCAN", "program": "our DFT code", "energy_above_hull_meV_per_atom": 0, "magnetic_order_without_4f_moments": "none"}, "notes_on_the_results": {"notes": ["No value is given. It is a semimetal or a poor metal, with a plasma energy of 0.7 eV in r²SCAN, whose few carriers depend too much on the functional and the mesh.", "The run's numbers follow all the same. They may be far off.", "By the Boltzmann equation, phonons give a perfect crystal 110 μΩ cm at 300 K.", "Carriers, in r²SCAN: a plasma energy of 0.75 eV, 0.09 states per eV per atom at the Fermi level, and a root mean square speed of 0.23 × 10⁶ m/s. The density of states is averaged over much less than 0.1 eV, and a mean over that range differs from it.", "Scattering: λ = 0.05, and λ_tr = 0.06 with each collision counted by how much it turns the current. Half of λ_tr comes from phonons under 19.2 meV. The lifetime, by Drude's formula, is 79.8 fs.", "In μΩ cm, the resistivity is 1207 λ_tr over the square of the plasma energy in eV, times 0.91 for how fully 300 K excites the phonons, and times 0.97 for the rest: the current favours the states that scatter least, and the bands change within kT of the Fermi level. With only the temperature and the phonons' excitation changed, as in Ziman's formula, it rises by 0.388% per K at 300 K, and falls to 16.3 μΩ cm at 77 K, where that formula errs high. Half of the resistivity at 77 K comes from phonons under 9.4 meV.", "The mean free path, weighted by the current, is 19.4 nm. A square wire 8 nm wide along an edge of the cubic cell would have 409 μΩ cm, if its walls scatter every electron diffusely. Wires in other directions may differ: in our two tests on cubic metals, they gave up to 7% more in NiAl, and about twice as much in ReO₃.", "By Drude's formula, the resistivity is scaled from the plasma energy on the Fermi surface's mesh to the converged one. The mean free path isn't scaled, and its change with the mesh isn't given. With an eighth of the points on the mesh for the Fermi surface, the resistivity comes out 2% lower, and the wire's differs by 1%. The density of states on the mesh for the Fermi surface is 6% below the converged one, so λ is probably about as much too low. The figure that is given for the states at the Fermi level is the converged one, and not the mesh's. The phonons' own mesh wasn't refined. The phonons were calculated directly at none of the wavevectors that would double the primitive cell, so an instability there could be missed.", "The remaining notes are on the crystal's structure and ground state.", "The ground state's bands, in r²SCAN, touch or overlap only slightly, and that functional can close a real gap."], "on_the_method": {"known_error": "In our tests it gave 0.35 to 1.6 times the measured resistivities of 37 compounds, and typically 0.85 times, but no crystal in those tests has 4f moments. Those runs had passed the checks that this one failed."}}, "run_times": {"this_property": ["Our DFT code, r²SCAN single point, 2 runs (5 atoms): 8 s (5×5×5 k-mesh) and 9 s (864 k-points) on 4 vCPUs (Intel Xeon).", "Our DFT code, r²SCAN relaxation (5 atoms, 500 k-points, 2 steps): 10 s on 4 vCPUs (Intel Xeon).", "Our DFT code, r²SCAN DFPT electron–phonon coupling with its ground state, Boltzmann resistivity and Eliashberg equations (5 atoms, 9×9×9 k-mesh, 3×3×3 q-mesh, 20×20×20 fine k- and q-mesh): 6.4 min on 32 vCPUs (Intel Xeon).", "Together these used 3.4 vCPU-hours."]}}